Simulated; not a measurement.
{"formula": "CaF2", "space_group": "Pnma", "property": "point defect", "of": {"defect": "La on Ca's site"}, "method": {"name": "HSE06 supercell at one k-point, with the atoms held where r²SCAN left them after a search in PBEsol, and corrected for its size", "program": "VASP 6.6.1, with our DFT code for the band gap and the permittivities, and pydefect 0.10.1 for the correction", "known_error": "Twenty donors' levels were 0.13 eV from measured ones on average, but the eight deeper than 0.1 eV were 0.3 off and the worst 1.2."}, "notes": ["Charges from +1 to −3 were calculated, in a supercell of 72 atoms whose images lie 9.8 Å apart. There, at one mean-value k-point, away from Γ, VASP relaxed 19 defect structures with PBEsol, and then, with r²SCAN, the best at each charge that the defect held. A relaxation stops, often at its first step in the second functional, once it is predicted to gain under 4 meV more in the first or 8 meV in the second, and that gain is counted. One that runs out of steps may have up to 50 meV left. The size correction (after Kumagai and Oba) uses a static permittivity of 10.0 to 11.6 by axis.", "VASP then ran HSE06 on five of the defect's structures and on the perfect cell, with the atoms held. Those are the states that were stable in r²SCAN or might become so, with any other spin that lay lowest in PBEsol but that neither of the two could hold, and the hybrid hasn't tested any other charge. The valence-band top is the perfect cell's highest level, moved by r²SCAN's step from its k-point to the true top, and the gap of 10.0 eV is HSE06's by our DFT code.", "This La has its usual valence at a charge of +1, so at −2 the last electrons may be trapped on the host's atoms beside it. Only the nearest neighbours are listed, so longer bonds may be left out.", "The remaining notes are on the crystal's structure and ground state.", "A real form can lie above another if it is made at high pressure or temperature. DFT can also misrank two forms, as r²SCAN puts rutile above anatase, and hcp Co above bcc.", "The gap of a halide in r²SCAN is typically 25 to 35% too narrow, by our tests."], "caution": "Some of these results are doubtful; see the notes after them.", "structure": {"cell": {"a": 5.927, "b": 3.563, "c": 6.972}, "sites": [["Ca", "4c", 0.2492, 0.25, 0.111], ["F", "4c", 0.3573, 0.25, 0.426], ["F", "4c", 0.479, 0.25, 0.8355]], "relaxed_in": "r²SCAN", "starting_structure": "a calculated one from the Materials Project"}, "values": {"host_band_gap_eV": 10.02, "stable_charges": null, "transition_levels": [{"charges": "+1/0", "above_valence_band_eV": null, "below_conduction_band_eV": null}, {"charges": "0/-1", "above_valence_band_eV": null, "below_conduction_band_eV": null}, {"charges": "-1/-2", "above_valence_band_eV": null, "below_conduction_band_eV": null}]}, "ground_state": {"method": "r²SCAN", "program": "our DFT code", "energy_above_hull_meV_per_atom": 35, "magnetic_order": "none"}, "notes_on_the_results": {"notes": ["The study in r²SCAN has these doubts. At a charge of 0 the electron settles on La, whose empty 4f levels r²SCAN puts too low, so that charge's energy and levels aren't settled. At a charge of −2 the electron settles on La, whose empty 4f levels r²SCAN puts too low, so that charge's energy and levels aren't settled. Whether a charge more negative than 0 is stable isn't known, since that turns on an energy that this method can't give. The hybrid ran only on its structures, so a level beside a charge of 0 and −2 isn't settled here either.", "As the Fermi level rises through the gap, the defect's charge seems to go from +1 to 0, then −1, then −2. (+1/0) isn't settled, and came out 9.18 eV above the valence-band top and 0.84 eV below the conduction-band bottom. (0/−1) isn't settled, and came out 9.68 eV above the valence-band top and 0.34 eV below the conduction-band bottom. (−1/−2) isn't settled, and came out 9.76 eV above the valence-band top and 0.25 eV below the conduction-band bottom.", "Counting from the valence-band top, the study from r²SCAN's energies, in the same gap, has (+1/0) at 8.90 eV; (0/−2) at 9.62 eV. Not all of that study's levels are settled.", "At a charge of +1, it has 9 F at 2.34 to 2.59 Å, where Ca had 9 F at 2.29 to 2.73 Å. At a charge of 0, with one unpaired electron and 73% of the atoms' spin on one La, it has 9 F at 2.37 to 2.68 Å, where Ca had 9 F at 2.29 to 2.73 Å. At a charge of −1, it has 9 F at 2.34 to 2.78 Å, where Ca had 9 F at 2.29 to 2.73 Å. At a charge of −2, with one unpaired electron and 71% of the atoms' spin on one La, it has 8 F at 2.45 to 2.75 Å, where Ca had 9 F at 2.29 to 2.73 Å (of which 1 F is now 3.17 Å away), and lies 0.3 Å off the site.", "Where La has a partly filled d or f shell, its levels are less sure, since its structures and spins come from semilocal functionals, and a hybrid too can misplace such a shell. That near the conduction-band bottom, and at so high a charge, (−1/−2) may not lie in the gap at all, given the error of the correction for the cell's size.", "HSE06 often makes so wide a gap too narrow, by a few tenths of an eV or, in the widest, by over 2 eV, so levels may lie further from one edge or both than is given, and one just inside the true gap may be missed.", "The remaining notes are on the crystal's structure and ground state.", "The crystal lies 35 meV per atom above another structure of this formula, a measured one (COD 2300449) in space group Fm-3m."]}, "run_times": {"this_property": ["Our DFT code, r²SCAN single point (12 atoms, 60 k-points): 6 s on 4 vCPUs (AMD EPYC).", "Our DFT code, HSE06 single point (12 atoms, 32 k-points): 14 s on 16 vCPUs (AMD EPYC).", "Our DFT code, r²SCAN single point with band energies (12 atoms, 160 k-points, bands at 4 k-points): 9 s on 4 vCPUs (AMD EPYC).", "Our DFT code, r²SCAN DFPT Γ-point phonons, permittivity and Born charges with their ground state (12 atoms, 60 k-points, further k-points of its own for the field's response): 15 s on 16 vCPUs (AMD EPYC).", "pydefect, finite-size charge corrections, 24 runs: 2 to 3 s each on 4 vCPUs, summing to 59 s.", "Its runs, timed or not, include those on the perfect crystal, and the semilocal search for the defect's structures."]}}